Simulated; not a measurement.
{"formula": "Al8SbAs7", "space_group": "F-43m", "property": "point defect", "of": {"defect": "As on Al's site", "site": ["Al", "16e", 0.13, 0.13, 0.13]}, "method": {"name": "r²SCAN supercell at one k-point, searched from several starting structures in PBEsol, corrected for its size, and set against HSE06's band edges, with the energies of the states that are stable or nearly so from a larger supercell of 128 atoms", "program": "VASP 6.6.1, with our DFT code for the band edges and the permittivity, and pydefect 0.10.1 for the correction", "known_error": "This sort of defect wasn't checked systematically, but donors' levels deeper than 0.1 eV were 0.4 eV from measured ones on average, and anion vacancies' 0.6 eV; formation energies were 0.5 eV off for Schottky and Frenkel pairs, nearly all in halides, and a like calculation of neutral oxygen vacancies was 0.8 eV off; those tests had no larger supercell."}, "notes": ["Only the nearest neighbours are listed, so longer bonds may be left out. An element's sites are numbered in the order in which the structure lists them.", "The remaining notes are on the crystal's structure and ground state.", "The gap in r²SCAN is typically 20 to 30% too narrow, by our tests.", "With spin–orbit coupling a gap in r²SCAN is usually too narrow, so it needn't be nearer the real one than the gap without."], "structure": {"cell": {"a": 11.485}, "sites": [["Al", "16e", 0.13, 0.13, 0.13], ["Al", "16e", 0.6246, 0.6246, 0.6246], ["Sb", "4a", 0, 0, 0], ["As", "4b", 0.5, 0.5, 0.5], ["As", "24g", 0.5004, 0.25, 0.25]], "relaxed_in": "r²SCAN", "starting_structure": "an ordered model of a disordered alloy, made by putting other elements into a structure from the Materials Project or the Crystallography Open Database and relaxing it with the learned potential PET-OMat"}, "values": {"host_band_gap_eV": 1.65, "stable_charges": [2, 1, 0], "transition_levels": [{"charges": "+2/+1", "above_valence_band_eV": 0.44, "below_conduction_band_eV": 1.22}, {"charges": "+1/0", "above_valence_band_eV": 0.88, "below_conduction_band_eV": 0.77}], "formation_energy_with_fermi_level_at_valence_band_top_eV": {"+2": 1.14, "+1": 1.57, "0": 2.45, "-1": 4.49, "-2": 6.48}, "formation_energy_with_fermi_level_in_mid_gap_eV": 2.4, "growth_for_these_energies": {"favours_the_defect": "most", "chemical_potentials_from_elements_at_0_K_eV": {"As": -0.71, "Al": -0.54}, "in_equilibrium_with": ["the phases into which the crystal would decompose, in its place", "elemental Sb", "solid AlAs from the Materials Project"]}, "opposite_growth": {"chemical_potentials_from_elements_at_0_K_eV": {"As": -1.25, "Al": 0.0}, "in_equilibrium_with": ["the phases into which the crystal would decompose, in its place", "elemental Al", "solid AlSb from the Materials Project"], "adds_to_formation_energy_eV": 1.08}, "unpaired_electrons": {"+2": 0, "+1": 1, "0": 0}, "capture_of_a_carrier": {"charge_before": 0, "captures": "hole", "zero_phonon_line_eV": 0.88, "relaxation_energy_eV": 0.15, "mean_phonon_energy_meV": 33, "huang_rhys_factor": 4.6, "classical_barrier_to_nonradiative_capture_eV": 0.87, "emission_peak_if_radiative_eV": 0.73, "emission_width_at_300_K_eV": 0.22}}, "ground_state": {"method": "r²SCAN", "program": "our DFT code", "energy_above_hull_meV_per_atom": 20, "magnetic_order": "none"}, "notes_on_the_results": {"notes": ["Charges from +2 to −2 were calculated, in a supercell of 64 atoms whose images lie 11.5 Å apart. There, at one mean-value k-point, away from Γ, VASP relaxed 33 defect structures with PBEsol, and then, with r²SCAN, the best at each charge that the defect held. A relaxation stops, often at its first step in the second functional, once it is predicted to gain under 4 meV more in the first or 8 meV in the second, and that gain is counted. One that runs out of steps may have up to 50 meV left. The size correction (after Kumagai and Oba) uses a static permittivity of 10.5. Each of two sites of Al had its own search through the charges. The numbers here are for the site Al1, on which the defect costs least in r²SCAN, to within 0.05 eV, at a charge of 0.", "Aligned by the mean electrostatic potential, HSE06's valence-band top lies 0.23 eV below r²SCAN's, and its conduction-band bottom 0.05 eV above r²SCAN's, whose gap is 1.37 eV with the supercell's settings. These values leave out spin–orbit coupling, which narrows the ground state's gap by 0.12 eV. Unless it is said below, a deep level stays put while those edges move, so its depth changes by that edge's shift.", "With r²SCAN, VASP also relaxed the states that are stable or nearly so in a larger supercell, of 128 atoms whose images lie 16.2 Å apart, and corrected them likewise. That changed their energies by +0.02 eV at +2, −0.03 eV at +1 and −0.08 eV at 0. The results include those changes, while the structures, the relaxation that follows a capture and any other state's energy are the first cell's. Counting from the valence-band top, the first cell alone gave (+2/+1) at 0.49 eV; (+1/0) at 0.93 eV.", "No negative state was found to be stable in the gap (though the crossing (0/−1) lies only 0.39 eV inside the conduction band).", "At a charge of +2, it has 3 As at 2.49 Å and 1 Sb at 2.63 Å, where Al had 3 As at 2.46 Å and 1 Sb at 2.59 Å. At a charge of +1, with one unpaired electron and 72% of the atoms' spin on four As, it has 3 As at 2.53 to 2.56 Å and 1 Sb at 2.64 Å, where Al had 3 As at 2.46 Å and 1 Sb at 2.59 Å. At a charge of 0, it has 3 As at 2.57 to 2.64 Å and 1 Sb at 2.65 Å, where Al had 3 As at 2.46 Å and 1 Sb at 2.59 Å.", "At a charge of −2 it or the atoms near it can rearrange, but the best such structure that was found misses being stable by 0.72 eV where it comes nearest: it has 3 As at 2.57 to 2.62 Å and 1 Sb at 3.08 Å, where Al had 3 As at 2.46 Å and 1 Sb at 2.59 Å, and lies 0.8 Å off the site.", "These energies put the crystal 20 meV per atom above its competing phases of other formulas, which is within the functional's error, so it is taken as level with them, which narrows the chemical potentials' range or fixes them.", "At a charge of 0 the defect can capture a hole from the valence-band top, which frees 0.88 eV. The atoms then move, by 2.4 amu^½ Å in mass-weighted distance, and give 0.15 eV to phonons, so the emission peaks at 0.73 eV. Of that relaxation, 0.02 eV is the correction for the cell's size, mostly for the ions' polarisation beyond it. The motion and its forces are only those within the cell. By the forces that set off that motion, the phonons' mean energy is 33 meV, and so the Huang–Rhys factor is 4.6. That makes the band 0.17 eV wide at half its height in the cold, and 0.22 eV at 300 K. The two states' parabolas cross 0.87 eV up, which is the classical barrier to capture without light. Any error in HSE06's gap passes into these energies. Stiff modes rule the phonons' mean energy, so the Huang–Rhys factor is a lower bound. In our tests in GaN, this method's emission peaks were 0.15 to 0.9 eV too low.", "The levels on the other site are only for information, and are from r²SCAN's energies in the first supercell, counted from HSE06's valence-band top. On Al2 it costs 0.26 eV more in mid-gap, and has (+2/+1) at 0.22 eV; (+1/0) at 0.69 eV."]}, "run_times": {"this_property": ["Our DFT code, r²SCAN single point (16 atoms, 3×3×3 k-mesh): 7 s on 4 vCPUs (AMD EPYC).", "Our DFT code, HSE06 single point (16 atoms, 4×4×4 k-mesh): 30 s on 16 vCPUs (AMD EPYC).", "Our DFT code, r²SCAN single point with band energies (16 atoms, 4×4×4 k-mesh, bands at 4 k-points): 11 s on 4 vCPUs (AMD EPYC).", "Our DFT code, r²SCAN DFPT Γ-point phonons, permittivity and Born charges with their ground state (16 atoms, 4×4×4 k-mesh, 4×4×4 k-mesh for the density and further k-points of its own for the field's response): 36 s on 16 vCPUs (AMD EPYC).", "pydefect, finite-size charge corrections, 35 runs: 2 to 3 s each on 4 vCPUs, summing to 71 s.", "Its runs, timed or not, include those on the perfect crystal, and any on an element, but not those behind its hull of competing phases."]}}